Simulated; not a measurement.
{"step": "Al(CH3)Cl* → AlCl* + CH3*", "face": "RhAl(110)", "about": "Part of a network of reactions for the thermal atomic layer deposition of RhAl on itself. The slab was cut from the crystal at rev-vdW-DF2's lattice (a = 2.990 Å), and is 6.4 Å thick, with its lowest 50% of atoms held and Al and Rh outermost. In rev-vdW-DF2 it had the lowest surface energy of 8 endings of 5 low-index faces that aren't polar, each in its smallest cell, at chemical potentials midway between those of the film's equilibria with its two neighbouring solids. In rev-vdW-DF2's tests of this slab with Cl, CO and an adatom, a finer k-mesh than the energies' moved an energy of adsorption by up to 0.04 eV (2.3%), a wider cell (where the site was the same) by 0.009 eV (0.5%), and more held layers by 0.06 eV (3.7%), where the percentages are of those energies' mean size.", "method": "Plane-wave PAW DFT in our DFT code. rev-vdW-DF2 made the structures and vibrations, from starts that learned potentials proposed, and r²SCAN+rVV10, optB88-vdW and RPBE are single points on those structures. optB88-vdW is close kin to rev-vdW-DF2, so their agreement shows little, and RPBE has no dispersion, so it binds large fragments too weakly. A star marks what is adsorbed. Each fragment is alone in its cell on a clean face, where a film that grows is crowded and rough. Energies are electronic, with no zero-point energy unless they say so. The slab is Al32Rh32, with its lowest 32 atoms held, in a cell of 1.01 nm² by 25 Å, with a dipole correction. Its k-mesh is 2×2 shifted for structures and 3×3 for energies, which are extrapolated from a Gaussian smearing of 0.2 eV. Each energy had a search for lower electronic states. rev-vdW-DF2's also tested for a magnet, and the other methods have spin only where it found one. Wavenumbers are with the slab held still, so by the reduced mass the stretch of a bond to one of its atoms is too low, by up to about half where that atom is much the lighter. Reactants and products are each at their lowest found, and apart, from runs that aren't among those timed here. Atoms count as bonded within 1.22 times the sum of their covalent radii plus 0.1 Å, and hollows of different stacking aren't told apart.", "search": "The learned potential PET-MAD began 18 scans and 40 guesses with the bonds half made, and refined the lowest, which it also tried at 24 other places. Another learned potential climbed from 32 copies of the lowest tops. DFT tried 3 of the lowest paths, and a lower one may exist. Moves between sites and conformers are taken to be faster than the step. One calculator jumped between all these structures, which is the likely cause of any warning on its trajectory's energy.", "known_errors": ["Against 15 barriers of small molecules on Ru, Rh, Ir and NiAl, derived from measurements (three are those of functionals that match molecular beams, one of them RPBE), the mean absolute error was 0.41 eV (46% of the mean size) in rev-vdW-DF2, 0.50 (55%) in r²SCAN+rVV10, 0.35 (39%) in optB88-vdW and 0.16 (18%) in RPBE. On average rev-vdW-DF2 put the 7 from the gas 0.56 eV (77%) too low, the 5 splittings on the surface 0.29 eV (31%) too low and the 3 recombinations 0.28 eV (22%) too high. In rev-vdW-DF2, 29 differences between them of over 0.2 eV (0.87 on average) were 58% off, and 86% had the right sign. So rev-vdW-DF2 missed our pass mark (0.2 eV and 25%, with differences under 50% off and 85% right in sign). RPBE met it. Trends between faces are barely tested. No measured case had a halogen, a precursor or a large ligand, or was on Mo or a silicide.", "In all 26 whole reactions that were checked against tabulated enthalpies (of metal halides, carbonyls and RuO₄), all four methods put the way from the gaseous precursor to the film too far uphill, by a mean 1.6 to 1.9 eV a molecule (47% to 57% of the mean size). Their spread doesn't show this error, and how it's shared among the steps is unknown.", "A random 162 steps were searched again on PET-MAD alone, about three times as hard and from another seed. In rev-vdW-DF2 its top was over 0.1 eV lower (about 14% of a typical barrier) in 24, and that much higher in 11. Only 10 of the lower ones were converged saddles that lead to the products, and those were at most 0.5 eV lower.", "As a test of the program alone, VASP made r²SCAN+rVV10 single points on the same structures for 1099 steps of smaller fragments without spin. Its barriers differed from our DFT code's by a mean 0.004 eV (0.6% of their mean size), and by at most 0.03."], "outcome": "The top is a saddle that was converged on DFT's forces, with a negative curvature along its mode. DFT relaxations from its two sides gave the structures before and after it. Those could stop at 0.05 eV/Å, so either may be a shelf and no true minimum.", "top_above_the_reactants_eV": {"rev-vdW-DF2": 0.42, "r²SCAN+rVV10": 0.35, "optB88-vdW": 0.5, "RPBE": 0.5, "range": "0.15 eV, 34% of their mean size (0.15 eV without RPBE)"}, "reaction_energy_eV": {"rev-vdW-DF2": 0.04, "r²SCAN+rVV10": -0.09, "optB88-vdW": 0.15, "RPBE": 0.16, "range": "0.25 eV, 227% of their mean size (0.24 eV without RPBE)", "signs": "differ"}, "rates": {"about": "By transition-state theory, at kT/h over the highest in free energy of the top and the two sides, with no tunnelling, diffusion or count of equivalent paths. Where two fragments meet, a constant is per site, and is to be multiplied by both coverages. The adsorbate's atoms vibrate harmonically on a rigid slab, with imaginary modes and those under 50 cm⁻¹ raised to that, which understates the entropy of what is loosely bound.", "°C": [200, 300, 400], "forward": {"rev-vdW-DF2_zero_point_change_to_the_top_eV": 0.0, "rev-vdW-DF2_prefactor_over_the_top_at_300_°C_per_s": "6.1e+11", "log10_rate_constant_per_s": {"rev-vdW-DF2": [7.3, 8.1, 8.6], "r²SCAN+rVV10": [8.0, 8.7, 9.1], "optB88-vdW": [6.5, 7.4, 8.0], "RPBE": [6.4, 7.4, 8.0], "range": [1.6, 1.3, 1.1], "range_without_RPBE": [1.5, 1.3, 1.1]}}, "backward": {"rev-vdW-DF2_zero_point_change_to_the_top_eV": 0.03, "rev-vdW-DF2_prefactor_over_the_top_at_300_°C_per_s": "3.0e+12", "log10_rate_constant_per_s": {"rev-vdW-DF2": [8.2, 9.0, 9.5], "r²SCAN+rVV10": [7.5, 8.4, 9.0], "optB88-vdW": [8.6, 9.3, 9.7], "RPBE": [8.6, 9.3, 9.8], "range": [1.1, 0.9, 0.8], "range_without_RPBE": [1.1, 0.9, 0.7]}}}, "in_rev-vdW-DF2": {"apart": {"Al(CH3)Cl*": "Al to 2 Al and 2 Rh; Cl to 1 Al", "AlCl*": "Al to 2 Al and 2 Rh", "CH3*": "C to 1 Al and 2 Rh"}, "along_the_path": {"before": {"eV_against_the_top_on_the_structures_mesh": -0.05, "parting_Al1–C2_Å": 2.11, "bonded": "Al to 2 Al and 2 Rh; C to 1 Rh"}, "top": {"eV_against_the_top_on_the_structures_mesh": 0.0, "parting_Al1–C2_Å": 2.56, "bonded": "Al to 2 Al and 2 Rh; C to 1 Rh"}, "after": {"eV_against_the_top_on_the_structures_mesh": -0.06, "parting_Al1–C2_Å": 3.09, "bonded": "Al to 2 Al and 2 Rh; C to 2 Rh; H to 1 Rh"}}, "at_the_top": {"bonds_to_the_slab_Å": {"Al1–Rh(s)": [2.37, 2.47], "Al1–Al(s)": [2.91, 2.91], "C2–Rh(s)": [2.25]}, "own_bonds_Å": {"C2–H3": 1.1, "C2–H4": 1.11, "C2–H5": 1.1, "Al1–Cl6": 2.11}, "bader_charge_e": 0.75, "bader_charges_e": {"Al1": 1.84, "C2": -0.33, "H3": 0.01, "H4": 0.01, "H5": 0.01, "Cl6": -0.8}, "work_function_eV": {"clean": 5.05, "with_it": 5.16}, "d_band_centre_of_the_bonded_atoms_when_clean_eV": -1.61, "largest_move_of_a_slab_atom_Å": 0.28, "wavenumbers_cm-1": "57i 35 87 127 161 166 221 228 368 556 653 719 1183 1387 1409 2842 2949 3010", "structure_Å": "Al1 0.00 0.00 1.85; C2 -1.47 -2.07 2.18; H3 -0.61 -2.40 2.77; H4 -2.12 -2.96 2.09; H5 -2.06 -1.35 2.78; Cl6 0.19 0.25 3.94; Al(s) -1.88 1.14 -0.06; Al(s) 1.70 -1.39 -0.06; Rh(s) -1.00 -1.41 0.09; Rh(s) 0.75 1.06 -0.13"}}, "run_times": ["a search for a fragment's poses with the learned potential PET-MAD (70 atoms): 382 s on 16 vCPUs (AMD EPYC).", "a search for a step's saddles with the learned potential PET-MAD (70 atoms): 1,647 s on 16 vCPUs (Intel Xeon).", "rev-vdW-DF2 search for a saddle and its ends in our DFT code, with the learned potential PET-MAD choosing the steps, 2 runs (70 atoms): 238 to 941 s each on 16 vCPUs (AMD EPYC).", "rev-vdW-DF2 relaxation of a slab in our DFT code (64 atoms): 21 s on 16 vCPUs (AMD EPYC).", "rev-vdW-DF2 single point on a slab in our DFT code, with a search for lower electronic states, 3 runs (64 to 70 atoms): 12 to 166 s each on 16 vCPUs (AMD EPYC).", "r²SCAN+rVV10 single point on a slab in our DFT code, with a search for lower electronic states, 2 runs (64 to 70 atoms): 72 to 90 s each on 16 vCPUs (AMD EPYC).", "optB88-vdW single point on a slab in our DFT code, with a search for lower electronic states, 2 runs (64 to 70 atoms): 21 to 44 s each on 16 vCPUs (AMD EPYC).", "RPBE single point on a slab in our DFT code, with a search for lower electronic states, 2 runs (64 to 70 atoms): 18 to 29 s each on 16 vCPUs (AMD EPYC).", "searches for saddles and their ends with a learned potential, and not DFT (70 atoms): 23 s on one shared H100.", "rev-vdW-DF2 force constants of an adsorbate by finite differences in our DFT code (70 atoms): 385 s on 16 vCPUs (AMD EPYC)."]}